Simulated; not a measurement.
{"formula": "YZrTaN3", "space_group": "P2_1/m", "property": "electric field gradients and quadrupole couplings", "method": {"name": "r²SCAN", "program": "dft", "known_error": "In our tests on 74 crystals, 83 quadrupole couplings of various elements lay typically 10% from the measured ones, and within 25% four times in five, though small ones can be far off."}, "notes": ["The gradients are for atoms at rest. Vzz is the tensor's principal value of largest size. A coupling is the size of eQVzz/h, for the isotope's tabulated quadrupole moment Q (Stone, IAEA, INDC(NDS)-0833, 2021). A site's number counts its element's sites in the structure's order.", "Spin–orbit coupling is left out, which can move the gradients at and beside Ta. In our tests it moved some heavy elements' by next to nothing, and Bi's in Bi₂Se₃ by over half."], "caution": "Some of these results are doubtful; see the notes after them.", "values": {"sites": {"Y": {"Vzz_1e21_V_per_m2": -1.7, "asymmetry": 0.19}, "Zr": {"Vzz_1e21_V_per_m2": 5.65, "asymmetry": 0.21, "isotope": "91Zr", "quadrupole_coupling_size_MHz": 24.1, "highest_NQR_line_MHz": 7.16}, "Ta": {"Vzz_1e21_V_per_m2": 5.96, "asymmetry": 0.85, "isotope": "181Ta", "quadrupole_coupling_size_MHz": 457, "highest_NQR_line_MHz": 90.3}, "N1": {"Vzz_1e21_V_per_m2": -1.36, "asymmetry": 0.75, "Vzz_axis": "along a", "isotope": "14N", "quadrupole_coupling_size_MHz": 0.672, "highest_NQR_line_MHz": 0.63}, "N2": {"Vzz_1e21_V_per_m2": -1.27, "asymmetry": 0.29, "Vzz_axis": "at 67° to its shortest bond (to Ta)", "isotope": "14N", "quadrupole_coupling_size_MHz": 0.626, "highest_NQR_line_MHz": 0.515}, "N3": {"Vzz_1e21_V_per_m2": -0.57, "asymmetry": 0.68, "Vzz_axis": "along c", "isotope": "14N", "quadrupole_coupling_size_MHz": 0.284, "highest_NQR_line_MHz": 0.261}}}, "structure": {"cell": {"a": 5.625, "b": 3.234, "c": 8.376, "beta": 103.08}, "sites": [["Y", "2e", 0.1497, 0.25, 0.1894], ["Zr", "2e", 0.7325, 0.25, 0.4505], ["Ta", "2e", 0.3748, 0.25, 0.8648], ["N", "2e", 0.0589, 0.25, 0.6642], ["N", "2e", 0.5416, 0.25, 0.6577], ["N", "2e", 0.7575, 0.25, 0.008]], "relaxed_in": "r²SCAN", "starting_structure": "a calculated one from the Alexandria database"}, "ground_state": {"method": "r²SCAN", "program": "dft", "energy_above_hull_meV_per_atom": 49, "magnetic_order": "none"}, "notes_on_the_results": {"notes": ["By Löwdin's projections, N1's p orbital along the axis of Vzz holds 1.43 electrons, and the two across it 1.41 each on average; N2's p orbital along the axis of Vzz holds 1.43 electrons, and the two across it 1.40 each on average; N3's p orbital along the axis of Vzz holds 1.41 electrons, and the two across it 1.40 each on average. These counts move charge from anions to cations, so they compare only between sites with like neighbours, and to about 0.03 electron. In our tests an imbalance of under 0.2 electron followed the gradient poorly.", "At Y, Zr and Ta, a coarser mesh of k-points may change the gradient by up to a quarter, or by 0.04 × 10²¹ V/m² where it is small.", "Where the asymmetry is near 1, Vzz's sign and axis say little."]}, "run_times": {"this_property": ["r²SCAN single point with electric field gradients, 2 runs (12 atoms): 11 s (594 k-points) and 18 s (1,296 k-points) on 16 vCPUs (AMD EPYC).", "r²SCAN single point (12 atoms, 594 k-points): 13 s on 16 vCPUs (AMD EPYC).", "Together these used 11 vCPU-minutes."]}}